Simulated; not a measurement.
{"step": "CH3CH2CH3* → CH3CHCH3* + H*", "face": "C54-TiSi₂(111)", "about": "Part of a network of reactions for the thermal atomic layer deposition of TiSi2 on itself. The slab was cut from the crystal at rev-vdW-DF2's lattice (a = 4.805, b = 8.267, c = 8.541 Å), and is 6.9 Å thick, with its lowest 42% of atoms held and Si outermost. In rev-vdW-DF2 it had the lowest surface energy of 26 endings of 9 low-index faces that aren't polar, each in its smallest cell, at chemical potentials midway between those of the film's equilibria with its two neighbouring solids. In rev-vdW-DF2's tests of this slab with Cl, CO and an adatom, a finer k-mesh than the energies' moved an energy of adsorption by up to 0.01 eV (1.1%), a wider cell (where the site was the same) by 0.006 eV (0.5%), and more held layers by 0.04 eV (3.5%), where the percentages are of those energies' mean size. The film is taken to be this form of the crystal, though it may grow in another, or be amorphous.", "method": "Plane-wave PAW DFT in our DFT code. rev-vdW-DF2 made the structures and vibrations, from starts that learned potentials proposed, and r²SCAN+rVV10, optB88-vdW and RPBE are single points on those structures. optB88-vdW is close kin to rev-vdW-DF2, so their agreement shows little, and RPBE has no dispersion, so it binds large fragments too weakly. A star marks what is adsorbed. Each fragment is alone in its cell on a clean face, where a film that grows is crowded and rough. Energies are electronic, with no zero-point energy unless they say so. The slab is Ti24Si48, with its lowest 30 atoms held, in a cell of 1.36 nm² by 25 Å, with a dipole correction. Its k-mesh is 2×2 shifted for structures and 3×3 for energies, which are extrapolated from a Gaussian smearing of 0.2 eV. Each energy had a search for lower electronic states. rev-vdW-DF2's also tested for a magnet, and the other methods have spin only where it found one. Wavenumbers are with the slab held still, so by the reduced mass the stretch of a bond to one of its atoms is too low, by up to about half where that atom is much the lighter. Reactants and products are each at their lowest found, and apart, from runs that aren't among those timed here. Free molecules and solids were relaxed in rev-vdW-DF2 too, in cells and meshes of their own, and each method has one cutoff for them and the slab. Atoms count as bonded within 1.22 times the sum of their covalent radii plus 0.1 Å, and hollows of different stacking aren't told apart.", "search": "The learned potential PET-MAD began 18 scans and 40 guesses with the bonds half made, and refined the lowest, which it also tried at 24 other places. Another learned potential climbed from 32 copies of the lowest tops. DFT tried 2 of the lowest paths, and a lower one may exist. Moves between sites and conformers are taken to be faster than the step. One calculator jumped between all these structures, which is the likely cause of any warning on its trajectory's energy.", "known_errors": ["Against 15 barriers of small molecules on Ru, Rh, Ir and NiAl, derived from measurements (three are those of functionals that match molecular beams, one of them RPBE), the mean absolute error was 0.41 eV (46% of the mean size) in rev-vdW-DF2, 0.50 (55%) in r²SCAN+rVV10, 0.35 (39%) in optB88-vdW and 0.16 (18%) in RPBE. On average rev-vdW-DF2 put the 7 from the gas 0.56 eV (77%) too low, the 5 splittings on the surface 0.29 eV (31%) too low and the 3 recombinations 0.28 eV (22%) too high. In rev-vdW-DF2, 29 differences between them of over 0.2 eV (0.87 on average) were 58% off, and 86% had the right sign. So rev-vdW-DF2 missed our pass mark (0.2 eV and 25%, with differences under 50% off and 85% right in sign). RPBE met it. Trends between faces are barely tested. No measured case had a halogen, a precursor or a large ligand, or was on Mo or a silicide.", "A random 162 steps were searched again on PET-MAD alone, about three times as hard and from another seed. In rev-vdW-DF2 its top was over 0.1 eV lower (about 14% of a typical barrier) in 24, and that much higher in 11. Only 10 of the lower ones were converged saddles that lead to the products, and those were at most 0.5 eV lower.", "As a test of the program alone, VASP made r²SCAN+rVV10 single points on the same structures for 1099 steps of smaller fragments without spin. Its barriers differed from our DFT code's by a mean 0.004 eV (0.6% of their mean size), and by at most 0.03."], "outcome": "The top is a saddle that was converged on DFT's forces, with a negative curvature along its mode. DFT relaxations from its two sides gave the structures before and after it. Those could stop at 0.05 eV/Å, so either may be a shelf and no true minimum.", "top_above_the_reactants_eV": {"rev-vdW-DF2": 1.44, "r²SCAN+rVV10": 1.5, "optB88-vdW": 1.52, "RPBE": 1.83, "range": "0.39 eV, 25% of their mean size (0.08 eV without RPBE)"}, "top_above_the_free_molecule_eV": {"rev-vdW-DF2": 1.15, "r²SCAN+rVV10": 1.2, "optB88-vdW": 1.15, "RPBE": 1.99, "range": "0.84 eV, 61% of their mean size (0.05 eV without RPBE)", "signs": "agree"}, "reaction_energy_eV": {"rev-vdW-DF2": 0.11, "r²SCAN+rVV10": 0.06, "optB88-vdW": 0.19, "RPBE": 0.5, "range": "0.44 eV, 205% of their mean size (0.13 eV without RPBE)", "signs": "agree"}, "rates": {"about": "By transition-state theory, at kT/h over the highest in free energy of the top and the two sides, with no tunnelling, diffusion or count of equivalent paths. Where two fragments meet, a constant is per site, and is to be multiplied by both coverages. The adsorbate's atoms vibrate harmonically on a rigid slab, with imaginary modes and those under 50 cm⁻¹ raised to that, which understates the entropy of what is loosely bound.", "°C": [200, 300, 400], "forward": {"rev-vdW-DF2_zero_point_change_to_the_top_eV": -0.16, "rev-vdW-DF2_prefactor_over_the_top_at_300_°C_per_s": "1.4e+11", "log10_rate_constant_per_s": {"rev-vdW-DF2": [-2.6, -0.2, 1.5], "r²SCAN+rVV10": [-3.2, -0.7, 1.1], "optB88-vdW": [-3.4, -0.8, 1.0], "RPBE": [-6.7, -3.6, -1.3], "range": [4.1, 3.4, 2.8], "range_without_RPBE": [0.8, 0.6, 0.5]}}, "backward": {"rev-vdW-DF2_zero_point_change_to_the_top_eV": -0.03, "rev-vdW-DF2_prefactor_over_the_top_at_300_°C_per_s": "9.7e+12", "log10_rate_constant_per_s": {"rev-vdW-DF2": [-0.9, 1.6, 3.3], "r²SCAN+rVV10": [-2.0, 0.6, 2.5], "optB88-vdW": [-0.9, 1.6, 3.3], "RPBE": [-0.8, 1.7, 3.4], "range": [1.2, 1.1, 0.9], "range_without_RPBE": [1.1, 1.0, 0.8]}}, "from_the_gas": {"about": "Of an ideal gas that is trapped at every collision, and then either leaves or takes this step, on 15 sites a nm².", "collisions_per_site_and_s_at_10_Pa": [12000.0, 11000.0, 10000.0], "log10_chance_per_collision": {"rev-vdW-DF2": [-14.8, -12.8, -11.3], "r²SCAN+rVV10": [-15.4, -13.3, -11.8], "optB88-vdW": [-14.9, -12.8, -11.3], "RPBE": [-23.8, -20.2, -17.6], "range": [9.0, 7.4, 6.3], "range_without_RPBE": [0.6, 0.5, 0.5]}}}, "in_rev-vdW-DF2": {"apart": {"CH3CH2CH3*": "no bond to the slab", "CH3CHCH3*": "C to 1 Si", "H*": "H to 1 Si and 1 Ti"}, "along_the_path": {"before": {"eV_against_the_top_on_the_structures_mesh": -1.44, "parting_C5–H7_Å": 1.11, "bonded": "no bond to the slab"}, "top": {"eV_against_the_top_on_the_structures_mesh": 0.0, "parting_C5–H7_Å": 1.84, "bonded": "H to 1 Si and 1 Ti"}, "after": {"eV_against_the_top_on_the_structures_mesh": -1.23, "parting_C5–H7_Å": 3.12, "bonded": "C to 1 Si; H to 1 Si and 1 Ti"}}, "at_the_top": {"bonds_to_the_slab_Å": {"H7–Si(s)": [1.68], "H7–Ti(s)": [1.84]}, "own_bonds_Å": {"C1–C5": 1.51, "C5–C8": 1.51}, "bader_charge_e": -0.58, "bader_charges_e": {"C1": 0.03, "C5": -0.15, "C8": 0.02}, "work_function_eV": {"clean": 4.68, "with_it": 4.36}, "d_band_centre_of_the_bonded_atoms_when_clean_eV": 1.13, "largest_move_of_a_slab_atom_Å": 0.12, "wavenumbers_cm-1": "250i 63 82 124 153 216 242 292 350 484 691 855 893 917 1021 1081 1100 1153 1305 1346 1364 1412 1414 1427 1430 1471 2871 2899 2944 2950 2972 2986 2998", "structure_Å": "C1 0.00 0.00 2.44; H2 0.11 0.14 3.53; H3 -0.14 0.99 1.99; H4 -0.93 -0.57 2.28; C5 1.23 -0.71 1.93; H6 2.12 -0.08 2.07; H7 2.27 -1.13 0.46; C8 1.44 -2.09 2.53; H9 0.56 -2.74 2.40; H10 1.59 -1.98 3.62; H11 2.31 -2.61 2.12; Ti(s) 1.29 -0.35 -0.88; Si(s) 3.21 -1.89 -0.71"}}, "notes": ["In RPBE the reactant lies above the free molecule at this structure, so that method's rates here mean little.", "No barrier was sought between the gas and its adsorbed state."], "run_times": ["a search for a fragment's poses with the learned potential PET-MAD (83 atoms): 687 s on 16 vCPUs (AMD EPYC).", "a search for a step's saddles with the learned potential PET-MAD (83 atoms): 641 s on 16 vCPUs (AMD EPYC).", "rev-vdW-DF2 search for a saddle and its ends in our DFT code, with the learned potential PET-MAD choosing the steps (83 atoms): 3,169 s on 16 vCPUs (Intel Xeon).", "rev-vdW-DF2 relaxation of a slab in our DFT code (72 atoms): 25 s on 16 vCPUs (AMD EPYC).", "rev-vdW-DF2 single point on a slab in our DFT code, with a search for lower electronic states, 3 runs (72 to 83 atoms): 14 to 272 s each on 16 vCPUs (AMD EPYC).", "r²SCAN+rVV10 single point on a slab in our DFT code, with a search for lower electronic states, 2 runs (72 to 83 atoms): 85 to 104 s each on 16 vCPUs (AMD EPYC).", "optB88-vdW single point on a slab in our DFT code, with a search for lower electronic states, 2 runs (72 to 83 atoms): 27 to 48 s each on 16 vCPUs (AMD EPYC).", "RPBE single point on a slab in our DFT code, with a search for lower electronic states, 2 runs (72 to 83 atoms): 19 to 90 s each on 16 vCPUs (AMD EPYC, Intel Xeon).", "searches for saddles and their ends with a learned potential, and not DFT (83 atoms): 10 s on one shared H100.", "rev-vdW-DF2 force constants of an adsorbate by finite differences in our DFT code, 2 runs (83 atoms): 540 to 1,909 s each on 16 vCPUs (Intel Xeon)."]}